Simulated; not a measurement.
{"formula": "SrPt2InSn", "space_group": "P4/nmm", "property": "orbital make-up of the electronic states", "method": {"name": "r²SCAN, with Löwdin's projections of the states", "program": "our DFT code", "known_error": "In our tests on 61 crystals, our DFT code and VASP agreed within 0.05 eV on a centre and 1 point on a share nine times in ten, but another choice of orbitals often changes a share by 10 to 60% of itself, and typically moves a centre by 0.1 eV, or by 0.3 for an early metal's d and 0.7 for a metal's p."}, "notes": ["Our DFT code projects the states on free atoms' orbitals, made orthogonal by Löwdin's method, and our own script averages over energy, so counts and shares are approximate.", "A shell's centre is the mean energy of the middle 80% of its filled states, over all its element's atoms, and its marks are the means around their 10% and 90% points. Its count includes its share of the bonds, so a formally empty shell has one too.", "Energies are from the Fermi level, and states are counted down to −12 eV, or −17 for In 5s, In 5p, Sn 5s and Sn 5p. A shell may have gaps between its marks, so its centre is a mean and needn't be a level. Weight in a distant band can pull a mark far out, and the centre too.", "Densities of states are of both spins, and are converged to about 5%, except beside narrow peaks and in dips. Those at the Fermi level are averaged over about 0.1 eV, so beside a steep edge they take in its tail.", "The rest of the states lies in shells that aren't named, such as most elements' outer s, or in no orbital, as between the atoms. Most metals' empty p shells aren't projected on, so their neighbours' counts and shares take in part of that weight.", "The empty d shell of Sr is projected on for the shares, and not for the counts.", "The d shell of Sr is wide enough to take in part of the neighbours' states, so its weight at the Fermi level can be too high.", "These states are calculated without spin–orbit coupling, which would split In 5p, Pt 5d and Sn 5p."], "caution": "The crystal's structure or ground state is in some doubt; see the notes after the results.", "structure": {"origin_choice": 2, "cell": {"a": 4.624, "c": 10.872}, "sites": [["Sr", "2c", 0.25, 0.25, 0.2418], ["Pt", "2a", 0.75, 0.25, 0], ["Pt", "2c", 0.25, 0.25, 0.6354], ["In", "2b", 0.75, 0.25, 0.5], ["Sn", "2c", 0.25, 0.25, 0.8773]], "relaxed_in": "r²SCAN", "starting_structure": "a guess, made by putting other elements into a known structure and scaling its cell"}, "values": {"filled_shells": {"Pt 5d": {"electrons_per_atom": 9.2, "centre_eV": -3.26, "lower_mark_eV": -4.7, "upper_mark_eV": -1.9}, "In 5s": {"electrons_per_atom": 1.3, "centre_eV": -5.73, "lower_mark_eV": -8.3, "upper_mark_eV": -1.4}, "In 5p": {"electrons_per_atom": 2.2, "centre_eV": -3.12, "lower_mark_eV": -6.8, "upper_mark_eV": -0.3}, "Sn 5s": {"electrons_per_atom": 1.5, "centre_eV": -7.91, "lower_mark_eV": -9.5, "upper_mark_eV": -1.9}, "Sn 5p": {"electrons_per_atom": 2.9, "centre_eV": -3.45, "lower_mark_eV": -5.5, "upper_mark_eV": -0.5}}, "states_at_the_fermi_level_per_eV_per_atom": 0.52, "mean_states_per_eV_per_atom_in_ranges_from_the_fermi_level": {"−1.5 to 0 eV": 0.44, "−0.3 to 0 eV": 0.52, "0 to 0.3 eV": 0.52, "0 to 1.5 eV": 0.41}, "shares_at_the_fermi_level_percent": {"In 5p": 25, "Pt 5d": 24, "Sn 5p": 19, "Sr 4d": 19, "Sn 5s": 3, "In 5s": 2, "the rest": 9}, "states_at_the_fermi_level_per_eV_per_atom_of_its_element": {"Sr 4d": 0.49, "Pt 5d": 0.31, "In 5s": 0.052, "In 5p": 0.65, "Sn 5s": 0.071, "Sn 5p": 0.49}}, "ground_state": {"method": "r²SCAN", "program": "our DFT code", "energy_above_hull_meV_per_atom": 14, "magnetic_order": "none"}, "notes_on_the_results": {"notes": ["Within 1.5 eV of the Fermi level the density of states, per eV and atom and averaged over about 0.1 eV, is highest (0.53) at −0.75 eV. Within 1.5 eV of the Fermi level it is lowest (0.29) at the lower end of that range.", "The remaining notes are on the crystal's structure and ground state.", "The crystal lies 14 meV per atom above another structure of this formula, one from OQMD in space group P2_1/m."]}, "run_times": {"this_property": ["Our DFT code, r²SCAN single point with density of states, 2 runs (10 atoms, 256 k-points, 1,176-point k-mesh for the density of states): 22 to 34 s each on 16 vCPUs (Intel Xeon).", "Of these, the runs added for the analysis of the shells (methods run: r²SCAN) used 9.1 vCPU-minutes.", "Of these, the runs added for the analysis of the Fermi level (methods run: r²SCAN) used 5.9 vCPU-minutes.", "A calculation may also rest on runs that weren't added for it."]}}